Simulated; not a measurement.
{"formula": "BiPO4", "space_group": "Pmn2_1", "property": "spin–orbit splittings at the band edges", "method": {"name": "r²SCAN with spin–orbit coupling", "program": "dft", "known_error": "In our tests on 11 semiconductors with no atom heavier than tellurium, r²SCAN's split-off energies were typically 5% under the measured ones (in Carrier and Wei, arXiv:cond-mat/0403409), while its gaps are usually too narrow, and its spin splittings have had only one test against measurement (Sakano et al., arXiv:1205.3005)."}, "notes": ["The bands, and so the gap, were made self-consistent with spin–orbit coupling, with no atom moved.", "Coordinates of k are in the reciprocal axes of the conventional cell.", "The remaining notes are on the crystal's structure and ground state.", "With spin–orbit coupling a gap in r²SCAN is usually too narrow, so it needn't be nearer the real one than the gap without."], "caution": "The crystal's structure or ground state is in some doubt; see the notes after the results.", "structure": {"cell": {"a": 6.983, "b": 4.845, "c": 4.781}, "sites": [["Bi", "2a", 0, 0.1279, 0], ["P", "2a", 0, 0.6797, 0.4664], ["O", "2a", 0, 0.3699, 0.4136], ["O", "2a", 0, 0.7101, 0.7863], ["O", "4b", 0.1726, 0.8317, 0.3285]], "relaxed_in": "r²SCAN", "starting_structure": "a calculated one from the Alexandria database"}, "values": {"r²SCAN_gap_without_the_coupling_eV": 4.0, "r²SCAN_gap_with_the_coupling_eV": 2.95, "valence_top_at": "near k = (0.4, 0.5, 0)", "conduction_bottom_at": "near k = (0.5, 0.5, 0.19)", "valence_spin_splitting_meV": 23, "conduction_spin_splitting_meV": 650}, "measured": ["Measured on BiPO4 (P21/c): band gap 3.87 eV (powder, diffuse reflectance).", "Measured on BiPO4 (P21/c): band gap 4.49 eV (powder, diffuse reflectance).", "Measured on BiPO4 (phase not stated): optical gap 4.2 eV (Tauc-type extrapolation, hydrothermal powder, UV-Vis diffuse reflectance)."], "ground_state": {"method": "r²SCAN", "program": "dft", "energy_above_hull_meV_per_atom": 29, "magnetic_order": "none"}, "notes_on_the_results": {"notes": ["Without the coupling, neither edge is a threefold level that lies clear of the other bands, so no split-off energy is given.", "Spins at the valence edge: the band's two branches lie 23 meV apart. The edge lies 0.094 Å⁻¹ from the zone-boundary point k = (0.5, 0.5, 0), where time reversal makes them meet, and 56 meV higher than the band there. That is more than the splitting, so the edge has been moved by something else, and no linear coefficient describes it. Close to that point the band's branches part by 2αk, with α of 1.13 eV Å along [1 0 0] and next to nothing across it, which doesn't count as the edge's.", "Spins at the conduction edge: the band's two branches lie 648 meV apart. The edge is a valley away from the k-points at which time reversal makes them meet, so it has no linear coefficient.", "The remaining notes are on the crystal's structure and ground state.", "The crystal lies 29 meV per atom above another structure of this formula, one from the Materials Project in space group P2_1/c.", "Without spin–orbit coupling, a wide gap in r²SCAN of an oxide of Bi is typically within about 10% of the measured edge of absorption."]}, "run_times": {"this_property": ["r²SCAN+SOC single point with band energies (12 atoms, 72 k-points, with a search for the band edges over many further k-points): 17 s on 16 vCPUs (AMD EPYC)."]}}